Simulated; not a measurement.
{"formula": "RbNa2I3", "space_group": "Immm", "property": "orbital make-up of the electronic states", "method": {"name": "r²SCAN+rVV10, with Löwdin's projections of the states", "program": "our DFT code", "known_error": "In our tests on 61 crystals, our DFT code and VASP agreed within 0.05 eV on a centre and 1 point on a share nine times in ten, but another choice of orbitals often changes a share by 10 to 60% of itself, and typically moves a centre by 0.1 eV, or by 0.3 for an early metal's d and 0.7 for a metal's p."}, "notes": ["Our DFT code projects the states on free atoms' orbitals, made orthogonal by Löwdin's method, and our own script averages over energy, so counts and shares are approximate.", "A shell's centre is the mean energy of the middle 80% of its filled states, over all its element's atoms, and its marks are the means around their 10% and 90% points. Its count includes its share of the bonds, so a formally empty shell has one too.", "Energies are from the valence-band top, and states are counted down to −17 eV. A shell may have gaps between its marks, so its centre is a mean and needn't be a level. Weight in a distant band can pull a mark far out, and the centre too.", "The shares of the highest filled and the lowest empty state are means over any states that are degenerate with them. Those within 0.3 eV can differ, since a flatter band nearby can outweigh that state.", "These states are calculated without spin–orbit coupling, which would split I 5p and Rb 4p.", "The remaining notes are on the crystal's structure and ground state.", "The gap of a halide in r²SCAN+rVV10 is typically 25 to 35% too narrow, by our tests.", "With spin–orbit coupling a gap in r²SCAN+rVV10 is usually too narrow, so it needn't be nearer the real one than the gap without."], "caution": "Some of these results are doubtful; see the notes after them.", "structure": {"cell": {"a": 4.638, "b": 6.285, "c": 16.276}, "sites": [["Rb", "2a", 0, 0, 0], ["Na", "4i", 0, 0, 0.3116], ["I", "2c", 0.5, 0.5, 0], ["I", "4j", 0.5, 0, 0.1844]], "relaxed_in": "r²SCAN+rVV10", "starting_structure": "a calculated one, made by putting other elements into a structure from the Materials Project or the Crystallography Open Database and relaxing it with the learned potential PET-OMat"}, "values": {"filled_shells": {"Rb 4p": {"electrons_per_atom": 6.0, "centre_eV": -9.93, "lower_mark_eV": -10.0, "upper_mark_eV": -9.9}, "I 5p": {"electrons_per_atom": 5.7, "centre_eV": -1.0, "lower_mark_eV": -1.9, "upper_mark_eV": -0.3}}, "shares_within_0.3_eV_of_the_valence_band_top_percent": {"I 5p": 99, "the rest": 1}, "shares_within_0.3_eV_of_the_conduction_band_bottom_percent": {"I 5p": 3, "the rest": 97}, "shares_of_the_highest_filled_state_percent": {"I 5p": 100}, "shares_of_the_lowest_empty_state_percent": {"the rest": 100}}, "ground_state": {"method": "r²SCAN+rVV10", "program": "our DFT code", "energy_above_hull_meV_per_atom": 43, "magnetic_order": "none"}, "notes_on_the_results": {"notes": ["The highest energy at which Rb 4p holds most of the states is −9.79 eV, and the next band begins 7.55 eV above that.", "The rest of the states lies in shells that aren't named, such as most elements' outer s, or in no orbital, as between the atoms. At the conduction-band bottom it is so large that the named shells are a poor description. Most metals' empty p shells aren't projected on, so their neighbours' counts and shares take in part of that weight."]}, "run_times": {"this_property": ["Our DFT code, r²SCAN+rVV10 single point with density of states (6 atoms, 6×6×6 k-mesh, 13×13×13 k-mesh for the density of states): 30 s on 16 vCPUs (Intel Xeon)."]}}